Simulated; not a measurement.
{"formula": "CoPO4", "space_group": "Cmcm", "property": "effective masses", "method": {"name": "r²SCAN+U without spin–orbit coupling or phonons, as the bare bands' conductivity masses, averaged over each edge's carriers at 300 K", "program": "The DFT code and BoltzTraP2 26.3.1"}, "notes": ["A carrier's mass is the harmonic mean over directions.", "The distance to the next band is the least at one k-point, among the states within 0.1 eV of the edge.", "The moments are held in their order, which a real crystal may have lost at 300 K. Another order, even of nearly the same energy, can halve or double a heavy mass.", "These masses can depend strongly on the U, and with the same U two codes differed by a quarter in one of our tests. Real carriers in such a crystal may hop as small polarons, which are left out.", "The remaining notes are on the crystal's structure and ground state.", "In our tests on oxides, the gap in r²SCAN with a U missed measured ones by 0.5 eV on average, and was about as often too wide as too narrow.", "r²SCAN+U can choose the wrong magnetic order, or give one to a crystal that really has none."], "caution": "Some of these results are doubtful; see the notes after them.", "structure": {"cell": {"a": 5.252, "b": 7.695, "c": 6.306}, "sites": [["Co", "4a", 0, 0, 0], ["P", "4c", 0, 0.3499, 0.25], ["O", "8f", 0, 0.2383, 0.0495], ["O", "8g", 0.2427, 0.4643, 0.25]], "relaxed_in": "r²SCAN+U (U = 2.3 eV on Co)", "starting_structure": "a calculated one from the Open Quantum Materials Database"}, "values": {"electron_mass_mₑ": 11, "electron_masses_by_direction_mₑ": {"along a": 4.8, "along c": 24, "along b": 29}, "electron_density_of_states_mass_mₑ": 9.1, "effective_density_of_conduction_states_at_300_K_per_cm3": 6.9e+20, "distance_to_the_next_conduction_band_of_its_spin_eV": 0.0, "hole_mass_mₑ": 1.3, "hole_masses_by_direction_mₑ": {"along a": 1.1, "along b": 1.3, "along c": 1.6}, "hole_density_of_states_mass_mₑ": 1.3, "effective_density_of_valence_states_at_300_K_per_cm3": 3.5e+19, "distance_to_the_next_valence_band_of_its_spin_eV": 0.19}, "ground_state": {"method": "r²SCAN+U", "program": "dft", "energy_above_hull_meV_per_atom": 15, "magnetic_order": "antiferromagnetic", "kind_of_order_is_decided_in_this_method": false}, "notes_on_the_results": {"notes": ["HSE06 puts a band edge in another valley, so the masses may differ from these.", "The gap of these bands, 1.39 eV, is well under HSE06's, 2.74, but HSE06 can overstate the gaps of such compounds, so either may be the nearer.", "The magnetic cell is twice as large as the crystal's primitive cell. That folds the bands, so the next band can be the same one, brought from another wavevector."], "on_the_method": {"known_error": "We have no test on magnets or on bands as narrow as its electrons', whose masses depend strongly on the functional and the U, and whose real carriers often hop as small polarons."}}, "run_times": {"this_property": ["r²SCAN+U single point with band energies, 5 runs (24 atoms, 144 k-points, spin-polarised): from 15 s (bands at 45 k-points) to 44 s (bands at 320 k-points) on 16 vCPUs (AMD EPYC), summing to 2.5 min.", "BoltzTraP2, band interpolation and Boltzmann transport (24 atoms, 16 bands, 317 irreducible k-points): 8 s on 4 vCPUs (AMD EPYC).", "Together these used 40 vCPU-minutes."]}}